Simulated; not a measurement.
{"material": "amorphous Si₁₈Te₈₂", "nominal_atomic_percent": {"Si": 18.0, "Te": 82.0}, "how_its_cells_were_made": "A learned potential (a NEP) cooled 6 melts of about 100 atoms (starting temperature 1200 K) at 0.7 K/ps, under 0.3 GPa, and another, PET-MAD, annealed them. VASP, in r²SCAN+rVV10 without spin, then relaxed each glass's atoms and volume at 0 K. The melts were cooled under a load, which was chosen to bring six trial glasses near their measured densities. So fast a quench leaves more disorder than a real glass has, and the composition may really crystallise or unmix.", "cell": "Number 1 of 6. One cell's values scatter about the glass's.", "atoms_in_the_cell": {"Si": 18, "Te": 82}, "structure": {"method": "A learned potential's quench, last relaxed in r²SCAN+rVV10 by our DFT code.", "cubic_cell_side_angstrom": 15.419, "positions_angstrom": {"Si": [[12.63, 1.11, 0.9], [9.71, 3.31, 14.97], [7.44, 10.89, 12.07], [1.38, 13.64, 9.05], [15.03, 6.44, 3.95], [5.71, 4.25, 5.31], [10.58, 1.52, 9.05], [8.99, 7.58, 12.47], [11.37, 13.84, 3.21], [9.52, 5.35, 11.84], [10.59, 11.37, 6.31], [7.99, 3.61, 11.69], [13.6, 0.35, 9.0], [4.38, 7.2, 4.03], [13.33, 13.07, 15.13], [2.7, 14.02, 0.6], [2.52, 6.64, 13.84], [0.94, 5.13, 10.77]], "Te": [[8.84, 12.15, 10.36], [7.35, 2.86, 14.02], [0.76, 7.65, 2.02], [6.13, 14.65, 12.74], [11.67, 3.09, 5.51], [15.16, 14.68, 10.69], [12.12, 5.68, 6.38], [14.24, 15.4, 14.75], [3.56, 14.91, 9.23], [1.43, 12.77, 14.21], [1.71, 3.55, 9.03], [8.97, 13.76, 12.94], [12.43, 12.23, 4.83], [9.46, 2.52, 7.01], [2.96, 0.97, 15.12], [0.22, 5.75, 14.54], [6.08, 4.73, 10.5], [14.73, 4.63, 7.64], [9.12, 7.94, 14.95], [14.31, 6.3, 9.89], [5.66, 2.07, 6.64], [12.38, 12.07, 12.97], [10.27, 0.89, 0.02], [1.74, 13.97, 2.92], [6.56, 15.08, 3.59], [6.67, 6.28, 14.81], [13.64, 9.08, 7.29], [14.63, 11.1, 11.76], [5.89, 10.82, 4.86], [3.1, 8.97, 14.59], [0.56, 7.44, 6.12], [13.32, 3.52, 0.95], [2.54, 7.03, 11.37], [9.63, 9.11, 5.58], [4.04, 4.72, 14.5], [7.33, 11.17, 2.55], [3.58, 9.6, 3.93], [4.54, 10.97, 8.45], [10.77, 8.08, 8.95], [3.14, 15.26, 12.61], [12.58, 6.97, 3.68], [8.63, 1.34, 10.66], [5.41, 3.62, 2.82], [0.14, 4.01, 4.43], [5.22, 12.11, 12.11], [9.93, 5.39, 9.38], [5.54, 8.6, 0.45], [3.07, 5.93, 2.24], [7.84, 5.56, 5.57], [0.4, 2.87, 1.92], [3.58, 0.78, 3.15], [14.84, 0.78, 6.84], [6.86, 8.52, 11.43], [15.14, 11.61, 0.71], [8.7, 11.24, 14.22], [4.89, 12.7, 0.59], [12.69, 2.48, 10.02], [0.26, 13.58, 6.8], [1.76, 11.16, 9.36], [11.33, 4.42, 13.35], [9.54, 4.61, 1.7], [0.38, 3.65, 12.74], [8.46, 12.78, 6.52], [9.4, 14.93, 4.39], [3.9, 5.82, 6.12], [6.87, 7.2, 3.53], [11.39, 14.61, 8.5], [4.52, 13.37, 7.12], [13.21, 8.98, 1.65], [11.06, 8.8, 11.61], [3.12, 1.52, 5.81], [14.84, 8.4, 12.85], [7.71, 10.56, 8.24], [11.08, 12.84, 0.91], [11.96, 11.1, 8.44], [12.56, 8.14, 14.48], [9.8, 9.74, 2.95], [7.98, 2.51, 2.72], [6.6, 14.83, 0.8], [13.07, 0.25, 3.24], [15.4, 10.06, 5.32], [4.15, 3.44, 11.96]]}}, "density": {"method": "The volume that VASP's r²SCAN+rVV10 gave after the learned potential's quench.", "known_error": "It was about 4% under the measured density in 32 chalcogenide glasses and films.", "g_per_cm3": 4.97}, "thermal_conductivity": {"method": "Calculated by the harmonic theory of Allen and Feldman, in r²SCAN+rVV10 without spin, by our plane-wave PAW DFT code. That relaxed the cell's atoms again at its volume, to 0.003 eV/Å, and found its force constants by perturbation theory, at 300 eV and Γ. They were interpolated to 4×4×4 wavevectors. The long-ranged forces of the Born charges are left out in this cell, where the filled and empty levels at that k-point, which may be a defect's, lie within 0.5 eV, and the levels there are smeared by 0.05 eV. A mode's diffusivity sums its couplings to the others by the heat flux, and we gave that sum's delta function a Gaussian's standard deviation of 0.28 meV, which is four spacings of the lower half of the modes. The modes have Bose–Einstein statistics, and the structure is frozen at every temperature. Anharmonicity, the long free paths of sound waves, any electrons' heat and a film's interfaces are left out.", "known_error": "It usually reads low, and it failed its check on changes. For about 35 chalcogenide glasses and films at room temperature, it gave a median of about 0.75 of the measured value, and 0.6 to 1.15 for eight in ten. Most bulk selenides read about 0.7, as did Ge₂Sb₂Te₅, the best-measured film, while one laboratory's films and two Te-rich glasses mostly read high. It followed the changes among bulk Ge–Ga–Se glasses, but among like tellurides it did worse than assuming none. Other temperatures are unchecked, and many such glasses soften or crystallise below 600 K.", "at_300_k_w_per_m_k": 0.11, "along_x_y_and_z_at_300_k_w_per_m_k": [0.122, 0.102, 0.105], "by_temperature_w_per_m_k": {"100 K": 0.104, "150 K": 0.107, "200 K": 0.109, "250 K": 0.109, "300 K": 0.11, "400 K": 0.11, "500 K": 0.11, "600 K": 0.11}}, "run_times": ["r²SCAN+rVV10 relaxation, perturbation theory and Allen–Feldman sums in our DFT code (100 atoms): 3,308 s on 16 vCPUs (AMD EPYC)."]}